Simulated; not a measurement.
{"formula": "AgPb(BF4)F2", "space_group": "P1", "property": "orbital make-up of the electronic states", "method": {"name": "r²SCAN+rVV10, with Löwdin's projections of the states", "program": "our DFT code", "known_error": "In our tests on 61 crystals, our DFT code and VASP agreed within 0.05 eV on a centre and 1 point on a share nine times in ten, but another choice of orbitals often changes a share by 10 to 60% of itself, and typically moves a centre by 0.1 eV, or by 0.3 for an early metal's d and 0.7 for a metal's p."}, "notes": ["Our DFT code projects the states on free atoms' orbitals, made orthogonal by Löwdin's method, and our own script averages over energy, so counts and shares are approximate.", "A shell's centre is the mean energy of the middle 80% of its filled states, over all its element's atoms, and its marks are the means around their 10% and 90% points. Its count includes its share of the bonds, so a formally empty shell has one too.", "What a shell has below the lowest energy that is counted, as in the 2s bands of N, O and F, is left out, so its count can be short.", "Energies are from the valence-band top, and states are counted down to −12 eV, or −17 for Pb 6s. A shell may have gaps between its marks, so its centre is a mean and needn't be a level. Weight in a distant band can pull a mark far out, and the centre too.", "The shares of the highest filled and the lowest empty state are means over any states that are degenerate with them. Those within 0.3 eV can differ, since a flatter band nearby can outweigh that state.", "These states are calculated without spin–orbit coupling, which would split Pb 6p.", "The remaining notes are on the crystal's structure and ground state.", "r²SCAN+rVV10 puts Cu's and Ag's filled d levels too high, so such a compound's gap is typically 1 to 2 eV too narrow, and can close.", "With spin–orbit coupling a gap in r²SCAN+rVV10 is usually too narrow, so it needn't be nearer the real one than the gap without."], "caution": "Some of these results are doubtful; see the notes after them.", "values": {"filled_shells": {"Ag 4d": {"electrons_per_atom": 9.9, "centre_eV": -1.05, "lower_mark_eV": -2.7, "upper_mark_eV": -0.3}, "Pb 6s": {"electrons_per_atom": 1.9, "centre_eV": -5.44, "lower_mark_eV": -8.4, "upper_mark_eV": -1.6}, "Pb 6p": {"electrons_per_atom": 0.6, "centre_eV": -4.37, "lower_mark_eV": -7.6, "upper_mark_eV": -1.9}, "B 2p": {"electrons_per_atom": 0.8, "centre_eV": -7.81, "lower_mark_eV": -8.4, "upper_mark_eV": -6.4}, "F 2p": {"electrons_per_atom": 5.6, "centre_eV": -4.81, "lower_mark_eV": -8.2, "upper_mark_eV": -2.6}}, "shares_within_0.3_eV_of_the_valence_band_top_percent": {"Ag 4d": 74, "F 2p": 20, "Pb 6p": 1, "Pb 6s": 1, "the rest": 5}, "shares_within_0.3_eV_of_the_conduction_band_bottom_percent": {"Pb 6p": 40, "F 2p": 11, "Ag 4d": 3, "Pb 6s": 1, "B 2p": 1, "the rest": 45}, "shares_of_the_highest_filled_state_percent": {"Ag 4d": 71, "F 2p": 24, "Pb 6s": 1, "the rest": 3}, "shares_of_the_lowest_empty_state_percent": {"Pb 6p": 40, "F 2p": 11, "Ag 4d": 4, "the rest": 45}}, "structure": {"cell": {"a": 4.401, "b": 4.971, "c": 6.885, "alpha": 68.86, "beta": 72.73, "gamma": 89.51}, "sites": [["Ag", "1a", 0, 0, 0], ["Pb", "1a", 0.7179, 0.2703, 0.4635], ["B", "1a", 0.5657, 0.5317, 0.9497], ["F", "1a", 0.138, 0.173, 0.6233], ["F", "1a", 0.3457, 0.4394, 0.1617], ["F", "1a", 0.5199, 0.3491, 0.8452], ["F", "1a", 0.5281, 0.8172, 0.8305], ["F", "1a", 0.7761, 0.8706, 0.3595], ["F", "1a", 0.8749, 0.5197, -0.0319]], "relaxed_in": "r²SCAN+rVV10", "starting_structure": "a calculated one from the Alexandria database"}, "ground_state": {"method": "r²SCAN+rVV10", "program": "our DFT code", "energy_above_hull_meV_per_atom": 60, "magnetic_order": "none"}, "notes_on_the_results": {"notes": ["The rest of the states lies in shells that aren't named, such as most elements' outer s, or in no orbital, as between the atoms. At the conduction-band bottom it is so large that the named shells are a poor description. Most metals' empty p shells aren't projected on, so their neighbours' counts and shares take in part of that weight."]}, "run_times": {"this_property": ["Our DFT code, r²SCAN+rVV10 single point with density of states (9 atoms, 144 k-points, 1,404-point k-mesh for the density of states): 48 s on 16 vCPUs (Intel Xeon)."]}}